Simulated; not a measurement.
{"series": "A molecule breaks one of a surface atom's bonds (the etchant: HCl; the proton's relay: none; the surface: Si(100)-(2×1), with one H on each dimer atom; the site: 1; the bond: to *Si (a back bond); the atom's end groups: H; the atom's bonds to the solid: 3)", "what_changes": "the reacting element", "about": "These values are gathered from the members' own records, and the series may have further members that aren't given here. A pair of members is compared in the methods that have both. The methods disagree on it if two put it in opposite orders, each by more than any stated margin, and it's otherwise too close to tell if one is within that margin. Signs are counted likewise. A percentage is null where the mean size is within the margin. Agreement between methods doesn't show that they're right.", "quantities": [{"quantity": "the reaction energy, in eV", "methods_and_checks": ["Plane-wave PAW DFT on slabs in the DFT code, with no zero-point terms. A learned potential proposed the structures, r²SCAN+rVV10 converged them, and any other method is a single point on those. Where 17 saddles from the same search were set against experiments, mostly for small molecules on silicon and metals, r²SCAN+rVV10's energy from the gas was off by 0.38 eV on average (70% of their mean size), and too low in 16. Against seven measured activation energies of eliminations from silanes, halodisilanes and germanes in the gas, r²SCAN+rVV10 with zero-point terms was off by 0.18 eV on average (8%), and missed our mark on the changes between like reactions (0.28 eV off, or about 100% of their mean size). On those molecules ωB97M-V (7%) and CCSD(T) (5%) met our marks. The highest step of one atom's removal didn't predict the measured activation energies of eight whole etches of Si and SiO₂, and missed our mark. Three of those, all by halogens or their atoms, had a stage for which no path to a stable product was found, and the other five were off by 0.8 eV on average (about 80%). RPBE has no dispersion term, so can put a state that dispersion binds, as it does a large adsorbed molecule, far too high. The methods' agreement is therefore also counted without it."], "members": [{"member": "Ge", "note": "Its own record lists a doubt. It's to the lowest product found. The first search's product gives +0.12 eV in r²SCAN+rVV10. ", "r²SCAN+rVV10": 0.03, "HSE06-D3(BJ)": 0.06, "rev-vdW-DF2": 0.02, "RPBE": 0.44, "ωB97M-V": 0.0}, {"member": "Si", "note": "Its own record lists a doubt.", "r²SCAN+rVV10": -0.22, "HSE06-D3(BJ)": -0.19, "rev-vdW-DF2": -0.19, "RPBE": 0.23, "ωB97M-V": -0.28}], "agreement": {"margin": 0.03, "all methods but RPBE": {"on_each_member's_sign": {"agree": 1, "disagree": 0, "too_close_to_tell": 1}, "on_each_pair's_order": {"agree": 1, "disagree": 0}}, "all methods": {"on_each_member's_sign": {"agree": 0, "disagree": 1, "too_close_to_tell": 1}, "on_each_pair's_order": {"agree": 1, "disagree": 0}}, "HSE06-D3(BJ) against r²SCAN+rVV10": {"on_each_member's_sign": {"agree": 1, "disagree": 0, "too_close_to_tell": 1}, "on_each_pair's_order": {"agree": 1, "disagree": 0}, "mean_difference": 0.03, "mean_absolute_difference_as_percent_of_the_mean_size": 24.0, "mean_absolute_difference_in_changes_between_members_as_percent_of_their_mean_size": 0.0}, "rev-vdW-DF2 against r²SCAN+rVV10": {"on_each_member's_sign": {"agree": 1, "disagree": 0, "too_close_to_tell": 1}, "on_each_pair's_order": {"agree": 1, "disagree": 0}, "mean_difference": 0.01, "mean_absolute_difference_as_percent_of_the_mean_size": 16.0, "mean_absolute_difference_in_changes_between_members_as_percent_of_their_mean_size": 16.0}, "ωB97M-V against r²SCAN+rVV10": {"on_each_member's_sign": {"agree": 1, "disagree": 0, "too_close_to_tell": 1}, "on_each_pair's_order": {"agree": 1, "disagree": 0}, "mean_difference": -0.045, "mean_absolute_difference_as_percent_of_the_mean_size": 36.0, "mean_absolute_difference_in_changes_between_members_as_percent_of_their_mean_size": 12.0}, "RPBE against r²SCAN+rVV10": {"on_each_member's_sign": {"agree": 0, "disagree": 1, "too_close_to_tell": 1}, "on_each_pair's_order": {"agree": 1, "disagree": 0}, "mean_difference": 0.43, "mean_absolute_difference_as_percent_of_the_mean_size": 344.0, "mean_absolute_difference_in_changes_between_members_as_percent_of_their_mean_size": 16.0}}}]}